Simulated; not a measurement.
{"material": "amorphous Zr₅₃Ba₄₇ oxynitride with 30% N", "family": "amorphous high-κ oxides", "design": {"base": "Zr", "second": "Ba", "second_percent": 47, "third": null, "third_percent": 0, "fourth": null, "fourth_percent": 0, "nitrogen": 30}, "nominal_atomic_percent": {"Ba": 20.17, "N": 17.13, "O": 39.96, "Zr": 22.74}, "method": "One cell of this glass, which learned potentials quenched from the melt and DFT then relaxed. One cell's values scatter about the glass's. Springs kept the hot anions from pairing. So fast a quench leaves more disorder than a real glass has, and the composition may really crystallise or unmix. VASP then calculated the cells in r²SCAN+rVV10 at one k-point, without spin. A cell counts as relaxed if no force is over 0.15 eV/Å. A learned potential proposes how the ions follow a strain or a field, and directions in which it slides are pinned. That can leave one cell's modulus a fifth too high. The moduli are Voigt's averages, an upper bound. Neighbours are counted within 1.32 times the cation's usual distance to its three nearest anions, and their means are over the cations. The mean bond length averages each kind of bond's median. The formation energy is from the elements' crystals and molecules, whose runs had their own cutoff and k-meshes, with no correction. The electrons' responses are plain r²SCAN's. The spectrum is of independent electrons on a finer mesh, with the empty bands raised by HSE06's shift. Tauc's line is fitted where α is 30,000 to 200,000 per cm, and no gap is given where it ends well below the cells' lowest transitions. The index is at 633 nm, from ε∞ in a finite field, with that spectrum's dispersion.", "check_against_measurements": {"summary": "Against measurements on dense films and bulk glasses of oxides and oxynitrides, this method's mean error, and its root-mean-square error in a change, were: density 1% low and 5% (45 cases); Young's modulus 18% low and 21% (29 cases); index 1% high and 3% (34 cases); dielectric constant κ 3% low and 37% (76 cases); Tauc gap 13% low and 23% (31 cases, and 1 with no value). Over amorphous materials of all sorts, they were 1% high and 2% for 50 bond lengths, and 1% high and 13% for 53 coordination numbers. No formation energy or thermal conductivity was compared.", "properties": {"density": {"bar": "met", "least_change_taken_as_resolved": "12%"}, "Young's modulus": {"bar": "missed, with an error in a change of 21% (23% among films), against a bar of 11% and 64% for predicting no change", "least_change_taken_as_resolved": "26%"}, "refractive index": {"bar": "missed, with an error in a change of 4.1% among films, against a bar of 3.5% and 19% for predicting no change", "least_change_taken_as_resolved": "7%"}, "dielectric constant κ": {"bar": "missed, with an error in a change of 37% (45% among films), against a bar of 15% and 90% for predicting no change", "least_change_taken_as_resolved": "57%"}, "Tauc gap": {"bar": "missed, with an error in a change of 23%, against a bar of 9% and 39% for predicting no change", "least_change_taken_as_resolved": "26%"}, "mean bond length": {"bar": "missed, with an error in a change of 2.7% among films, against a bar of 2% and 22% for predicting no change", "least_change_taken_as_resolved": "4%"}, "mean coordination number": {"bar": "missed, with an error in a change of 13% (15% among films), against a bar of 10% and 69% for predicting no change", "least_change_taken_as_resolved": "17%"}}}, "known_limit": "In the comparison with measurements, five of nine films with much La or Zr had a calculated κ of 1.6 to 1.8 times the measured one, though two of LaLuO₃ had a third too little. So a rise in κ that comes from adding either may not be real.", "atoms_in_the_cell": {"Ba": 21, "N": 18, "O": 40, "Zr": 23}, "density_g_per_cm3": 5.358, "youngs_modulus_gpa": 72.928, "mean_coordination": 5.75, "mean_bond_length_angstrom": 2.456, "formation_energy_ev_per_atom": -2.753, "static_dielectric_constant": 19.332, "refractive_index": 2.189, "tauc_gap_ev": 3.246, "bulk_modulus_gpa": 75.481, "shear_modulus_gpa": 27.233, "electronic_dielectric_constant": 4.508, "hse06_gap_between_levels_at_gamma_ev": 2.7, "failures": [], "structure_from_the_learned_potential": {"cubic_cell_side_angstrom": 12.265, "positions_angstrom": {"Ba": [[8.379, 2.377, 8.524], [1.583, 6.174, 6.804], [1.702, 9.642, 5.204], [4.683, 0.906, 2.046], [4.909, 6.357, 3.611], [8.961, 7.78, 1.612], [10.286, 4.284, 11.618], [5.704, 4.957, 7.425], [5.585, 11.361, 9.853], [1.493, 7.623, 1.516], [4.365, 0.041, 5.975], [1.049, 0.398, 2.986], [7.438, 1.1, 4.527], [2.593, 10.8, 0.061], [7.425, 7.648, 9.946], [0.116, 4.342, 2.608], [8.77, 5.112, 4.823], [11.357, 2.002, 5.531], [3.374, 2.165, 9.879], [9.911, 11.532, 10.66], [12.004, 8.31, 9.772]], "N": [[3.809, 8.376, 11.72], [6.583, 8.643, 2.777], [0.963, 3.127, 10.343], [6.149, 3.433, 10.156], [10.748, 3.345, 7.706], [8.227, 10.757, 4.806], [3.203, 4.702, 11.41], [3.43, 11.56, 3.627], [5.269, 9.808, 5.301], [5.309, 10.691, 1.306], [9.768, 10.334, 8.185], [2.995, 4.498, 2.715], [10.818, 1.662, 10.521], [10.968, 9.365, 5.789], [8.242, 2.902, 0.636], [10.895, 6.473, 6.374], [5.392, 3.578, 0.656], [0.212, 0.5, 7.959]], "O": [[0.764, 10.079, 7.72], [9.69, 0.162, 6.297], [9.385, 2.507, 3.605], [12.028, 11.697, 5.095], [1.381, 2.664, 4.524], [11.686, 5.595, 9.575], [1.59, 0.326, 10.618], [8.311, 4.855, 7.68], [11.981, 11.95, 0.194], [7.56, 9.063, 7.04], [10.553, 12.106, 2.705], [8.878, 7.714, 4.975], [2.295, 9.819, 9.912], [7.486, 0.087, 11.463], [3.544, 4.747, 5.864], [3.24, 8.057, 7.031], [5.051, 6.372, 9.471], [6.962, 9.266, 11.872], [0.941, 10.157, 2.101], [6.052, 7.031, 5.898], [1.933, 6.774, 9.555], [0.891, 7.367, 4.341], [5.196, 9.067, 8.882], [3.464, 12.232, 8.331], [4.814, 2.162, 4.502], [3.781, 8.374, 2.38], [8.509, 5.824, 0.046], [10.694, 9.201, 3.035], [0.436, 5.421, 0.222], [4.819, 0.995, 11.578], [11.305, 2.395, 1.148], [9.254, 10.423, 0.773], [11.667, 8.882, 12.246], [10.606, 6.107, 3.201], [2.093, 1.99, 0.857], [7.641, 0.447, 2.097], [5.893, 6.369, 0.305], [9.643, 7.337, 8.743], [7.161, 5.248, 2.976], [6.905, 0.183, 7.585]], "Zr": [[0.265, 1.563, 11.836], [5.411, 8.472, 0.693], [9.46, 1.659, 1.84], [3.5, 8.121, 9.785], [1.717, 11.535, 8.879], [11.408, 11.145, 7.092], [8.234, 11.097, 6.953], [9.573, 8.329, 6.957], [3.31, 3.659, 0.908], [7.225, 8.918, 4.682], [6.481, 2.174, 11.737], [7.22, 4.714, 1.121], [7.34, 11.09, 0.808], [10.255, 10.781, 4.281], [1.216, 5.127, 10.697], [5.142, 8.54, 6.878], [11.928, 2.241, 8.959], [5.129, 5.108, 11.076], [4.648, 9.988, 3.195], [11.183, 7.545, 4.502], [3.209, 3.422, 4.451], [10.315, 5.386, 7.995], [11.376, 10.334, 1.286]]}}, "structure_relaxed_by_dft": {"cubic_cell_side_angstrom": 12.211, "positions_angstrom": {"Ba": [[8.341, 2.347, 8.553], [1.559, 6.167, 6.789], [1.702, 9.583, 5.075], [4.679, 0.947, 2.033], [4.879, 6.333, 3.569], [8.857, 7.726, 1.629], [10.256, 4.29, 11.577], [5.671, 4.901, 7.408], [5.572, 11.303, 9.84], [1.492, 7.562, 1.468], [4.367, 0.043, 5.965], [1.023, 0.418, 2.948], [7.431, 1.115, 4.535], [2.548, 10.759, 0.091], [7.41, 7.552, 9.953], [0.121, 4.339, 2.653], [8.725, 5.042, 4.806], [11.328, 1.972, 5.488], [3.392, 2.179, 9.81], [9.91, 11.452, 10.606], [11.945, 8.269, 9.673]], "N": [[3.748, 8.314, 11.674], [6.522, 8.598, 2.758], [0.989, 3.108, 10.294], [6.135, 3.442, 10.096], [10.707, 3.302, 7.649], [8.149, 10.678, 4.789], [3.181, 4.72, 11.364], [3.405, 11.549, 3.61], [5.198, 9.74, 5.282], [5.28, 10.669, 1.276], [9.74, 10.257, 8.139], [2.986, 4.493, 2.741], [10.762, 1.651, 10.483], [10.925, 9.294, 5.745], [8.221, 2.924, 0.643], [10.834, 6.429, 6.327], [5.374, 3.61, 0.642], [0.201, 0.486, 7.918]], "O": [[0.793, 10.017, 7.668], [9.673, 0.07, 6.15], [9.36, 2.537, 3.608], [12.026, 11.622, 5.056], [1.413, 2.615, 4.514], [11.619, 5.56, 9.538], [1.576, 0.323, 10.573], [8.266, 4.789, 7.623], [11.986, 11.913, 0.273], [7.485, 9.018, 7.024], [10.464, 12.074, 2.702], [8.815, 7.643, 4.954], [2.285, 9.776, 9.872], [7.487, 0.129, 11.39], [3.488, 4.672, 5.94], [3.247, 7.994, 7.103], [5.01, 6.341, 9.397], [6.911, 9.26, 11.785], [0.896, 10.065, 2.188], [6.014, 6.97, 5.856], [1.912, 6.732, 9.491], [0.865, 7.257, 4.282], [5.19, 9.031, 8.872], [3.483, 12.193, 8.309], [4.874, 2.209, 4.528], [3.717, 8.369, 2.388], [8.425, 5.843, 12.129], [10.582, 9.157, 3.025], [0.44, 5.351, 0.255], [4.809, 1.017, 11.54], [11.275, 2.399, 1.17], [9.218, 10.359, 0.757], [11.677, 8.877, 12.154], [10.51, 6.078, 3.137], [2.102, 1.999, 0.853], [7.589, 0.471, 2.079], [5.859, 6.379, 0.325], [9.576, 7.269, 8.699], [7.179, 5.333, 2.925], [6.901, 0.214, 7.539]], "Zr": [[0.279, 1.57, 11.796], [5.357, 8.465, 0.669], [9.426, 1.673, 1.847], [3.477, 8.081, 9.705], [1.732, 11.477, 8.845], [11.389, 11.064, 7.037], [8.189, 11.025, 6.923], [9.518, 8.275, 6.92], [3.288, 3.671, 0.913], [7.156, 8.841, 4.656], [6.47, 2.184, 11.671], [7.204, 4.727, 1.094], [7.312, 11.063, 0.786], [10.18, 10.767, 4.283], [1.203, 5.115, 10.657], [5.145, 8.48, 6.876], [11.887, 2.226, 8.916], [5.106, 5.123, 11.035], [4.618, 9.974, 3.176], [11.108, 7.505, 4.446], [3.22, 3.4, 4.471], [10.259, 5.34, 7.95], [11.316, 10.268, 1.301]]}}, "run_times": ["melt and quench on the learned potential PET-MAD-S 1.6 (with VASP's single points, to correct its pressure), 6 runs (98 to 105 atoms): 7,634 to 9,557 s each on 4 vCPUs (AMD EPYC).", "r²SCAN+rVV10 relaxation in VASP, 6 runs (98 to 105 atoms): 688 to 1,620 s each on 16 vCPUs (AMD EPYC, Intel Xeon).", "r²SCAN response to a field in VASP, 4 runs (98 to 105 atoms): 1,868 to 4,744 s each on 16 vCPUs (AMD EPYC, Intel Xeon).", "r²SCAN+rVV10 force constants in VASP, 4 runs (98 to 105 atoms): 1,052 to 1,100 s each on 16 vCPUs (AMD EPYC, Intel Xeon).", "r²SCAN+rVV10 elastic constants in VASP, 6 runs (98 to 105 atoms): 1,124 to 1,829 s each on 16 vCPUs (AMD EPYC, Intel Xeon).", "HSE06 levels in VASP, 4 runs (98 to 105 atoms): 368 to 654 s each on 16 vCPUs (AMD EPYC, Intel Xeon).", "r²SCAN optical spectrum in VASP, 4 runs (98 to 105 atoms): 971 to 1,563 s each on 16 vCPUs (AMD EPYC, Intel Xeon)."]}